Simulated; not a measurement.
{"formula": "La3AuN", "space_group": "Ima2", "property": "plasma frequency and Fermi velocity", "method": {"name": "r²SCAN+rVV10", "program": "The DFT code and BoltzTraP2 26.3.1", "known_error": "In our tests on 28 metals, its plasma frequencies missed the measured ones by 13% in the median and were mostly too high, most of all in the magnets Fe and FeSn, at 1.7 and 2.6 times the measured."}, "notes": ["BoltzTraP2 interpolated the bands from 140 irreducible k-points. The sums over the Fermi surface are at 300 K, without spin–orbit coupling. The plasma frequency is Drude's, unscreened. All electrons are taken to have one mean free path λ, which isn't calculated. Correlations that make electrons heavier are left out."], "caution": "The crystal's structure or ground state is in some doubt; see the notes after the results.", "structure": {"cell": {"a": 10.048, "b": 7.062, "c": 7.159}, "sites": [["La", "4b", 0.25, 0.0999, 0], ["La", "8c", 0.0509, 0.7448, 0.2326], ["Au", "4b", 0.25, 0.5195, 0.9758], ["N", "4a", 0, 0, 0.9862]], "relaxed_in": "r²SCAN+rVV10", "starting_structure": "a calculated one from the Alexandria database"}, "values": {"plasma_frequency_eV": 3.01, "rms_fermi_velocity_1e5_m_per_s": 3.67, "resistivity_times_mean_free_path_1e-16_ohm_m2": 20.9, "lowest_plasma_frequency_eV": 2.9, "highest_plasma_frequency_eV": 3.17, "resistivity_times_mean_free_path_along_best_axis_1e-16_ohm_m2": 19.3, "resistivity_times_mean_free_path_along_worst_axis_1e-16_ohm_m2": 22.2}, "ground_state": {"method": "r²SCAN+rVV10", "program": "dft", "energy_above_hull_meV_per_atom": 20, "magnetic_order": "none"}, "notes_on_the_results": {"notes": ["The plasma frequency is 3.17 eV along c, 2.94 along a and 2.90 along b, with a root mean square of 3.01. On their own k-mesh, these sums have 0.65 states per eV and atom at the Fermi level.", "The resistivity times λ is 19.3 × 10⁻¹⁶ Ω m² along c, 21.6 along a and 22.2 along b, with a harmonic mean of 20.9.", "The remaining notes are on the crystal's structure and ground state.", "The crystal lies 20 meV per atom above another structure of this formula, one from OQMD in space group Pnma."]}, "run_times": {"this_property": ["r²SCAN+rVV10 single point with band energies, 3 runs (10 atoms, 192 k-points): from 27 s (bands at 58 k-points) to 70 s (bands at 320 k-points) on 16 vCPUs (Intel Xeon), summing to 2.2 min.", "BoltzTraP2, band interpolation and Boltzmann transport, 2 runs (10 atoms, 8 bands): 3 s (58 irreducible k-points) and 3 s (140 irreducible k-points) on 4 vCPUs (AMD EPYC).", "Together these used 36 vCPU-minutes."]}}